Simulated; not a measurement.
{"formula": "SrAg4Bi", "space_group": "F-43m", "property": "Bader charges", "method": {"name": "r²SCAN, with Bader's analysis of the density", "program": "our DFT code", "known_error": "In our tests on over 100 crystals, our DFT code's and VASP's mean charges of an element differed by 0.01 e in the median, and by about 0.3 e at most, in perchlorates, where our DFT code's match a calculation with all the electrons."}, "notes": ["A Bader charge is not an oxidation state: in a salt it's usually smaller, and in an alloy it also counts how the atoms share the space.", "Our own script averages the atoms' charges, and gives any maximum of the density on a bond between two like atoms of a non-metal or metalloid to those atoms.", "Electrons between the atoms, as in an electride, count as an atom's unless the density has a maximum there.", "The values leave out spin–orbit coupling."], "structure": {"cell": {"a": 8.135}, "sites": [["Sr", "4a", 0, 0, 0], ["Ag", "16e", 0.6255, 0.6255, 0.6255], ["Bi", "4c", 0.25, 0.25, 0.25]], "relaxed_in": "r²SCAN", "starting_structure": "a calculated one from the Alexandria database"}, "values": {"mean_charges_e": {"Sr": 1.39, "Ag": -0.25, "Bi": -0.38}, "mean_basin_volumes_Å3": {"Sr": 18.6, "Ag": 21.0, "Bi": 31.9}}, "ground_state": {"method": "r²SCAN", "program": "our DFT code", "energy_above_hull_meV_per_atom": 111, "magnetic_order": "none"}, "notes_on_the_results": {"notes": ["The remaining notes are on the crystal's structure and ground state.", "Spin–orbit coupling takes the ground state's density of states at the Fermi level from 0.30 to 0.40 per eV per atom."]}, "run_times": {"this_property": ["Our DFT code, r²SCAN single point with Bader charges (6 atoms, 9×9×9 k-mesh): 6 s on 4 vCPUs (AMD EPYC)."]}}